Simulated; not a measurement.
{"formula": "TiWO4", "space_group": "P2/m", "property": "refractive index and optical absorption", "method": {"name": "r²SCAN+U by independent particles, moved to HSE06's gap, without excitons, local fields, phonons or spin–orbit coupling", "program": "dft", "known_error": "We have no test on magnets, and in our tests on 54 other crystals with direct gaps over 1.2 eV, it missed the refractive index measured below the gap by 3% on average."}, "notes": ["Those differ slightly, which adds to the error of any difference between the runs, and can by itself fail a check.", "In a magnet one shift for all transitions is crude, and those within an ion's own shell, which colour many such crystals, are missing. Its magnetic order, with its orbitals, has less symmetry than the given structure, and so adds to any difference between polarisations. Domains, or warmth, would average that part out. If p, d or f levels of W form a band edge, spin–orbit coupling mixes them, which can brighten a weak or forbidden transition, though not one that parity forbids.", "Spin–orbit coupling, which is left out, may change the gap and this spectrum.", "The onsets share the error of HSE06's gap. In our one test on a magnet of a 4d or 5d metal HSE06's gap was about 2 eV wider than the measured one, and in 44 magnetic insulators of 3d metals it missed by 0.7 eV on average.", "The remaining notes are on the crystal's structure and ground state.", "The gap in r²SCAN+U may be too narrow, but a U on Mo or W can also open a gap in a crystal that is really a metal.", "The magnetic orders were compared without spin–orbit coupling, which is strong on W, and can change which is lowest.", "r²SCAN+U can choose the wrong magnetic order, or give one to a crystal that really has none."], "caution": "Some of these results are doubtful; see the notes after them.", "structure": {"cell": {"a": 4.703, "b": 2.992, "c": 14.124, "beta": 90.36}, "sites": [["Ti", "1a", 0, 0, 0], ["Ti", "2n", 0.4983, 0.5, 0.1593], ["W", "1h", 0.5, 0.5, 0.5], ["W", "2m", -0.0026, 0, 0.3257], ["O", "2m", 0.2824, 0, 0.4298], ["O", "2m", 0.304, 0, 0.7746], ["O", "2m", 0.315, 0, 0.0956], ["O", "2n", 0.1849, 0.5, 0.9354], ["O", "2n", 0.2157, 0.5, 0.6033], ["O", "2n", 0.212, 0.5, 0.2569]], "relaxed_in": "r²SCAN+U (U = 1.4 eV on Ti and 3 eV on W)", "starting_structure": "a calculated one from the Materials Project"}, "values": {"refractive_index_at_long_wavelengths": 2.8, "electronic_permittivity": 7.86, "refractive_index_at_589_nm": 2.58, "refractive_index_at_589_nm_by_polarisation": {"at 37° from a": 2.54, "at 36° from c": 2.51, "at 12° from b": 2.77}, "birefringence_at_long_wavelengths": 0.181, "birefringence_at_589_nm": 0.255, "abbe_number": null, "onset_of_direct_absorption_at_1_per_μm_eV": 1.15, "onset_above_band_gap_eV": 0.53, "onset_of_direct_absorption_at_10_per_μm_eV": 1.32, "direct_absorption_at_589_nm_per_μm": 15, "efficiency_of_an_ideal_solar_cell_0.5_μm_thick_by_direct_absorption_percent": 13.9}, "ground_state": {"method": "r²SCAN+U", "program": "dft", "energy_above_hull_meV_per_atom": 13, "magnetic_order": "antiferromagnetic"}, "notes_on_the_results": {"notes": ["Every transition is moved down by 0.06 eV, which makes the least direct gap 0.79 eV, as in HSE06. The band gap in HSE06 is 0.61 eV, and without phonons nothing is absorbed between the two.", "The transition across r²SCAN+U's least direct gap is forbidden or nearly so: its Kane energy 2|p|²/m is under 0.01 eV. No transition at that point up to 3.0 eV higher has a mean Kane energy of 1 eV.", "Direct absorption that is under 1 per μm, but can still matter in a thick piece, begins at the least direct gap of 0.79 eV.", "The polarisations' onsets lie close together: their spread, from where one reaches 1 per μm to where all do, is 0.06 eV.", "Up to 8 eV, the mean ε₂, smoothed, has peaks of 4.2 at 1.4 eV and 7.0 at 4.2 eV.", "Light of 589 nm lies above the direct gap, so the index there is the real part of a complex one, which we haven't tested and which can change fast with the wavelength. The mean index doesn't rise from 656 nm to 486, where it is 2.79 and 2.29, so it has no Abbe number.", "Sunlight (AM1.5G) offers 61.7 mA/cm² above the band gap of 0.61 eV, of which a film 500 nm thick on a mirror, with no reflection at its front, absorbs 44.9 by direct transitions. With only the radiative loss of a perfect absorber with that gap, a film's efficiency would be 13.9%.", "Where absorption is strong near so narrow a direct gap, a small error in that gap changes the index greatly, even at long wavelengths. So the index, the permittivity and any birefringence may be far off.", "HSE06 can hold up moments and open a false gap in a compound of a 4d or 5d metal that is really a metal, as many ruthenates and molybdates are.", "The remaining notes are on the crystal's structure and ground state.", "One compound that might be among its lowest competing phases, W₈O₂₁ (from the Materials Project, space group Pbam, with 116 atoms in its primitive cell), went uncalculated, so the energy above the hull may be too low.", "In its magnetic order, a distortion shifts atoms by up to 0.01 Å, which is averaged out in the structure that is given.", "A U works against bonds between atoms of Mo or W, and favours moments in their place: in our tests with r²SCAN, it removed the pairs of MoO₂'s measured structure, and took the real La₂Mo₂O₇ from 9 to 67 meV per atom above the hull. Here such atoms have moments and lie near enough to bond, so those moments, the structure and any gap may be false, and the crystal may seem more stable than it is."]}, "run_times": {"this_property": ["HSE06 single point with band energies (36 atoms, 24 k-points, bands at 2 k-points, spin-polarised): 3.0 min on 16 vCPUs (AMD EPYC).", "PBEsol+U single point, 2 runs (36 atoms, 9 k-points, spin-polarised): 16 to 17 s each on 4 vCPUs (AMD EPYC).", "PBEsol+U search for the lowest filling of the orbitals (36 atoms, 9 k-points, spin-polarised, light settings): 3.7 min on 4 vCPUs (AMD EPYC).", "HSE06 single point with band energies (36 atoms, 24 k-points, bands at 2 k-points, spin-polarised): 20 min on 16 vCPUs (AMD EPYC).", "r²SCAN+U single point with independent-particle optics, 2 runs (36 atoms, 96 k-points, spin-polarised): 3.8 min (1 k-point for the optics, 104 empty bands) and 80 min (153 empty bands) on 16 vCPUs (AMD EPYC).", "Together these used 29 vCPU-hours."]}}